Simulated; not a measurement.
{"formula": "FeSi2", "space_group": "Fm-3m", "property": "phonon spectrum", "method": {"name": "harmonic phonons by finite displacements in r²SCAN", "program": "Our DFT code for the forces and phonopy 4.13 for the interpolation, with our own scripts for the force constants and sums", "known_error": "In our tests of r²SCAN, 11 of 136 crystals with a measured structure had an imaginary mode, and in 7 crystals whose lowest mode was at 20i to 73i cm⁻¹, VASP's lay within 9 cm⁻¹ of it."}, "notes": ["Those differ slightly, which adds to the error of any difference between the runs, and can by itself fail a check.", "The force constants are from frozen waves at 4 distinct wavevectors, on a superlattice that is at least 7 Å across.", "Its magnetic state has less symmetry than its space group, as has any distortion that comes with it, which can split modes, and where it makes two kinds of one named point, the softer is listed.", "The electrons are smeared by 0.15 eV, which weakens any anomaly that comes from the Fermi surface.", "The zone's boundary is listed only where a wave doubles the cell.", "The k-points can move a metal's low modes far: in our tests a denser mesh raised one by half in one metal, and made a large imaginary one real in another.", "The spectrum is that of this magnetic state, and weak moments that the real metal lacks could hide an instability.", "A negative frequency is an imaginary one.", "The remaining notes are on the crystal's structure and ground state.", "r²SCAN puts the magnetic metals Cr, Fe and Co too low in energy beside many of their compounds, so one that has been made can seem unstable, most of all where that element is among its competing phases.", "r²SCAN can give a metal moments that are too large, or that the real one lacks, and can choose the wrong order."], "caution": "Some of these results are doubtful; see the notes after them.", "structure": {"cell": {"a": 5.37}, "sites": [["Fe", "4a", 0, 0, 0], ["Si", "8c", 0.25, 0.25, 0.25]], "relaxed_in": "r²SCAN", "starting_structure": "a calculated one from the Materials Cloud three-dimensional crystals database, as copied in the data set Massive Atomic Diversity"}, "values": {"has_imaginary_modes": true, "most_imaginary_frequency_cm-1": -57, "most_imaginary_at": "L", "highest_frequency_cm-1": 375, "optical_frequencies_at_gamma_cm-1": [313, 317, 317, 322, 330, 330], "frequencies_at_zone_boundary_cm-1": {"L": [-57, 23, 205, 277, 310, 313, 348, 361, 364], "X": [48, 61, 129, 267, 282, 282, 300, 374, 374]}, "dispersion_cm-1": {"(ζ, 0, 0)": {"ζ = 0": [0, 0, 0, 313, 317, 317, 322, 330, 330], "ζ = 1/4*": [-8, 62, 62, 296, 303, 311, 324, 344, 352], "ζ = 1/3*": [-9, 77, 80, 289, 300, 308, 321, 352, 360], "ζ = 1/2*": [12, 93, 109, 280, 295, 300, 312, 363, 370], "ζ = 3/4*": [37, 81, 128, 279, 279, 288, 302, 372, 375], "ζ = 1": [48, 61, 129, 267, 282, 282, 300, 374, 374]}, "(ζ, ζ, 0)": {"ζ = 0": [0, 0, 0, 313, 317, 317, 322, 330, 330], "ζ = 1/4*": [-54, 19, 120, 277, 295, 318, 339, 343, 356], "ζ = 5/12*": [-68, 74, 171, 242, 291, 316, 350, 354, 360], "ζ = 1/2*": [-67, 105, 171, 234, 291, 312, 354, 356, 358], "ζ = 3/4*": [-12, 70, 206, 211, 280, 293, 341, 360, 370], "ζ = 1": [48, 61, 129, 267, 282, 282, 300, 374, 374]}, "(ζ, ζ, ζ)": {"ζ = 0": [0, 0, 0, 313, 317, 317, 322, 330, 330], "ζ = 1/8*": [-18, 13, 88, 292, 310, 312, 332, 339, 347], "ζ = 1/4*": [-37, 21, 163, 264, 308, 309, 346, 352, 357], "ζ = 3/8*": [-51, 23, 203, 262, 309, 312, 354, 357, 361], "ζ = 1/2": [-57, 23, 205, 277, 310, 313, 348, 361, 364]}}, "density_of_states": {"bin_width_cm-1": 20, "percent_of_modes": [1, 2, 2, 3, 3, 2, 2, 2, 4, 4, 2, 2, 4, 4, 13, 9, 3, 15, 15], "percent_imaginary": 8.5}, "mean_frequency_cm-1": null, "zero_point_energy_meV_per_atom": null, "vibrational_entropy_J_per_K_mol_atoms": null, "isochoric_heat_capacity_J_per_K_mol_atoms": null}, "ground_state": {"method": "r²SCAN", "program": "our DFT code", "energy_above_hull_meV_per_atom": 205, "magnetic_order": "antiferromagnetic"}, "notes_on_the_results": {"notes": ["The imaginary modes weren't calculated again with more k-points, although too few can make one where the bands are steep.", "There are imaginary modes at 1 of the 4 wavevectors that were calculated. The lowest calculated mode is 57i cm⁻¹ at L. It has 59% of its kinetic energy on Fe and 41% on Si, and moves the atoms mostly across the wavevector. Fe moves furthest. So in r²SCAN the crystal would distort at 0 K, but that functional can invent such a mode in a magnetic metal. In our test it gave a stable ferromagnet (hcp Co) a mode of about 250i cm⁻¹ in two codes, where PBEsol has a real one at 266 cm⁻¹. The interpolation between the waves goes down to 99i cm⁻¹, which may be its own error.", "The sums over the modes don't count as values, since they need every mode to be real. With every imaginary mode, which is 8.5% of all, taken as a real one of the same size, the sums over the zone give a mean frequency of 245 cm⁻¹, a zero-point energy of 45.6 meV per atom, and at 298 K an entropy of 27.8 and a heat capacity of 21.8 J/(K·mol of atoms).", "The forces are those of its calculated antiferromagnetic order at 0 K.", "The dispersion's lines are in the reciprocal axes of the conventional cell, and run from Γ up to the wave that doubles the primitive cell. A point with * is interpolated, which is least sure for the lowest branches, and can make a real mode imaginary. On a superlattice under 10 Å across, a low mode with * can be off by half or more, as one was in our test of HfVGe. A mode with * that lies below the lowest calculated one may be the interpolation's own error. The moments make some equivalent directions unlike. Each line is only one of those, and its indices don't say which. Here the interpolation may well make the lowest modes too soft.", "The remaining notes are on the crystal's structure and ground state.", "The crystal lies 205 meV per atom above another structure of this formula, a measured one (COD 2106045) in space group Cmce.", "In its magnetic order, a distortion strains the crystal by up to 0.3%, which is averaged out in the structure that is given."]}, "run_times": {"this_property": ["Our DFT code, r²SCAN single point, 13 runs (spin-polarised): from 13 s (6 atoms, 2,048 k-points) to 83 s (12 atoms, 1,024 k-points) on 16 vCPUs (AMD EPYC), summing to 11 min.", "Our DFT code, r²SCAN single point, 2 runs (12 atoms, 1,024 k-points, spin-polarised): 2.8 to 3.5 min each on 16 vCPUs (AMD EPYC).", "phonopy, phonon spectrum and thermal properties from given force constants (3 atoms): 3 s on 4 vCPUs (Intel Xeon).", "phonopy, phonon density of states from given force constants (3 atoms): 1 s on 4 vCPUs (Intel Xeon).", "phonopy, phonon dispersion from given force constants (3 atoms): 2 s on 4 vCPUs (Intel Xeon).", "Together these used 4.6 vCPU-hours."]}}